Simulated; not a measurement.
{"formula": "WRhPt3", "space_group": "C2/c", "property": "relaxed structure and formation energy", "method": {"name": "r²SCAN", "program": "our DFT code", "known_error": "On alloys and other crystals with few anions or none in our tests, it missed measured formation enthalpies by 0.05 eV per atom and volumes by 1.5% on average. Its competing phases and elements may have used any of our builds. Put on one zero, their energies agreed within 0.13 meV per atom in nine of ten, but about one magnetic run in fifty ended in another state."}, "notes": ["A learned potential took the relaxation's first steps, and DFT finished it. No distortion of lower symmetry was looked for, except any that an order of spins or orbitals brings, so the crystal may be unstable against one.", "The values with spin–orbit coupling rest on a further run, with no atom moved. All the others leave it out. In our tests on six compounds, our DFT code and VASP differed by 0.01 eV per atom on average in the coupling's effect on the formation energy.", "The hull is built from a list of measured and predicted phases of these elements, in the same method. Most of those were relaxed by a learned potential and then loosely by DFT, which in a few left the potential's cell as it was.", "In our tests the cohesive energies of 22 transition metals missed by 0.4 eV per atom on average, and a compound carries its elements' errors in proportion.", "The states at the Fermi level are averaged over about 0.1 eV.", "A label such as Pt1 counts that element's sites, in the structure's order.", "The formation energy is relative to bcc W, fcc Rh and fcc Pt.", "Our list of phases has no other structure of this formula, so none was compared."], "structure": {"cell": {"a": 4.793, "b": 13.86, "c": 4.782, "beta": 109.96}, "sites": [["W", "4e", 0, 0.1494, 0.25], ["Rh", "4e", 0, 0.344, 0.25], ["Pt", "4e", 0, 0.5544, 0.25], ["Pt", "4e", 0, 0.7507, 0.25], ["Pt", "4e", 0, 0.9481, 0.25]], "relaxed_in": "r²SCAN", "before_relaxation": {"source": "a calculated one from the Alexandria database", "space_group": "C2/c", "cell": {"a": 4.83, "b": 13.963, "c": 4.824, "beta": 109.99}, "sites": [["W", "4e", 0, 0.1494, 0.25], ["Rh", "4e", 0, 0.3444, 0.25], ["Pt", "4e", 0, 0.554, 0.25], ["Pt", "4e", 0, 0.7505, 0.25], ["Pt", "4e", 0, 0.9482, 0.25]]}}, "values": {"formation_energy_eV_per_atom": -0.244, "energy_above_hull_meV_per_atom": 34, "cohesive_energy_eV_per_atom": 6.33, "band_gap_eV": 0.0, "states_at_fermi_level_per_eV_per_atom": 0.84, "unenhanced_sommerfeld_coefficient_mJ_per_K2_per_mol_of_atoms": 1.98, "density_g_per_cm3": 19.4, "volume_Å3_per_atom": 14.93, "magnetic_order": "none", "formation_energy_with_spin_orbit_eV_per_atom": -0.233, "band_gap_with_spin_orbit_eV": 0.0, "states_at_fermi_level_with_spin_orbit_per_eV_per_atom": 0.86, "dimensions_of_bonding": 3, "is_polar": false, "nearest_neighbours_Å": {"W–Rh": 2.7, "Pt–Pt": 2.72}, "neighbours": {"W": "3 Rh (1 at 2.70 and 2 at 2.75 Å) and 9 Pt at 2.73 to 2.79 Å [cuboctahedron]", "Rh": "3 W (1 at 2.70 and 2 at 2.75 Å) and 9 Pt at 2.72 to 2.92 Å [cuboctahedron]", "Pt1": "7 Pt at 2.72 to 2.83 Å, 2 W at 2.73 Å and 3 Rh (2 at 2.78 and 1 at 2.92 Å) [cuboctahedron]", "Pt2": "4 Pt (1 at 2.72, 1 at 2.74 and 2 at 2.75 Å), 4 Rh (2 at 2.72 and 2 at 2.73 Å) and 4 W (2 at 2.76 and 2 at 2.78 Å) [cuboctahedron]", "Pt3": "7 Pt at 2.74 to 2.81 Å, 3 W (2 at 2.75 and 1 at 2.79 Å) and 2 Rh at 2.80 Å [cuboctahedron]"}, "shortest_distances_of_other_pairs_Å": {"Rh–Rh": 3.79, "W–W": 3.91}, "lowest_mixture_of_other_formulas": [{"formula": "WRh2Pt6", "space_group": "P4_2/mnm", "share_of_atoms": 0.45, "formation_energy_eV_per_atom": -0.237, "structure_is_by_analogy": true}, {"formula": "WRhPt2", "space_group": "Pmmn", "share_of_atoms": 0.4, "formation_energy_eV_per_atom": -0.3, "structure_is_from": "Alexandria"}, {"formula": "WPt2", "space_group": "Immm", "share_of_atoms": 0.15, "formation_energy_eV_per_atom": -0.348, "structure_is_from": "the Materials Project"}], "energy_above_that_mixture_meV_per_atom": 34}, "notes_on_the_results": {"notes": ["No lower state came from starting with parallel or opposed spins."]}, "run_times": {"relaxation_and_ground_state": ["The learned potential PET-MAD, first guess at the structure, which DFT may not use (10 atoms): 16 s on 4 vCPUs (AMD EPYC).", "Our DFT code, r²SCAN single point, 2 runs (10 atoms): 21 s (240 k-points, light settings) and 33 s (60 k-points, spin-polarised) on 4 vCPUs (Intel Xeon).", "Our DFT code, r²SCAN single point, 18 runs: from 8 s (10 atoms, 240 k-points, spin-polarised, light settings) to 64 s (20 atoms, 120 k-points, spin-polarised, light settings) on 16 vCPUs, summing to 5.3 min.", "Our DFT code, r²SCAN relaxation, 2 runs (10 atoms): 19 s (240 k-points, 6 steps) and 31 s (675 k-points, 4 steps) on 16 vCPUs (Intel Xeon).", "Our DFT code, r²SCAN single point with band energies (10 atoms, 336 k-points, bands at 473 k-points): 22 s on 16 vCPUs (Intel Xeon).", "Our DFT code, r²SCAN single point with density of states (10 atoms, 160 k-points, 1,280-point k-mesh for the density of states): 8 s on 16 vCPUs (AMD EPYC).", "Our DFT code, r²SCAN+SOC single point with density of states (10 atoms, 160 k-points, 1,280-point k-mesh for the density of states): 74 s on 16 vCPUs (Intel Xeon).", "Together these used 2.2 vCPU-hours."]}}